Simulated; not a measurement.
{"formula": "Y2Ni3Ga5", "space_group": "Ibam", "property": "magnetic ground state among collinear orders", "method": {"name": "r²SCAN", "program": "dft", "known_error": "On metals of V to Ni other than oxides and halides in our tests, it told rightly whether a magnet has a net moment or is an antiferromagnet in 82 of 96, made strong magnets' net moments 14% too large on average, and gave moments to 13 of 22 that have no magnetic order. Its competing phases and elements may have used any of our builds. Put on one zero, their energies agreed within 0.13 meV per atom in nine of ten, but about one magnetic run in fifty ended in another state."}, "notes": ["The moments are spins alone, and a site's is that within a sphere whose radius is about 0.4 of its atom's shortest bond.", "A label such as Ni1 counts that element's sites, in the structure's order.", "Plain r²SCAN's moments in the antiferromagnetic metals that we tested were about right where the measured ones are large, but 1 to 2 μB too high where those are about 2 μB or less. Plain r²SCAN also gives moments, small or large, to many metals that have no magnetic order."], "caution": "Some of these results are doubtful; see the notes after them.", "structure": {"cell": {"a": 9.767, "b": 12.157, "c": 5.503}, "sites": [["Y", "8j", 0.2251, 0.3595, 0], ["Ni", "4a", 0, 0, 0.25], ["Ni", "8j", 0.0942, 0.6428, 0], ["Ga", "4b", 0.5, 0, 0.25], ["Ga", "8g", 0, 0.2123, 0.25], ["Ga", "8j", 0.1696, 0.0925, 0]], "relaxed_in": "r²SCAN", "starting_structure": "a calculated one from the Alexandria database"}, "values": {"magnetic_order": "antiferromagnetic", "kind_of_order_is_decided_in_this_method": false, "net_moment_μB_per_formula_unit": 0.0, "site_moments_μB": {"Ni1": [0.25, -0.25]}, "list_of_orders": [{"order": "the ground state's order (spins opposed in all of the Ni1–Ni1 pairs at 7.80 Å)", "energy_meV_per_magnetic_atom": -1.5}, {"order": "spins opposed in half of the Ni1–Ni1 pairs at 7.80 Å", "energy_meV_per_magnetic_atom": -0.3}, {"order": "parallel spins", "energy_meV_per_magnetic_atom": 0}, {"order": "no moments", "energy_meV_per_magnetic_atom": 5.9}]}, "ground_state": {"method": "r²SCAN", "program": "dft", "energy_above_hull_meV_per_atom": 0}, "notes_on_the_results": {"notes": ["By their coarse meshes of k-points, the list's energies can be several meV off.", "The magnetic order is undecided, since the lowest states are too close to rank with confidence. The values are for one of them. Spins are parallel out to 5.50 Å, and opposed in all of the Ni1–Ni1 pairs at 7.80 Å and in 4/5 at 8.27 Å. The spins form alternating (010) layers, 6.1 Å apart. DFT often gives a metal weak moments that the real one lacks, so this one's may not be real.", "This is the lowest state found from eight collinear starts. The list's distances and energies, per magnetic atom, are from rougher runs with fewer k-points, on the structure relaxed from parallel spins. With the full k-points, and relaxed only where that promised a gain, this state lies 1.1 meV per magnetic atom below parallel spins. Relaxing this order promised next to no gain, so its structure is the one to which the parallel start relaxed. The atoms that count as magnetic here are 1/3 of the Ni."]}}